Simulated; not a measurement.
{"material": "Pt(111) on MoO₃(100) (molybdite structure)", "family": "metal films on oxides and halides", "design": {"metal": "Pt(111)", "substrate": "MoO3(100)"}, "interface": "Pt(111) on MoO₃(100) (molybdite structure)", "metal_structure": "fcc", "model": "A clean film on a clean face, at 0 K. It is strained to a common cell with at least six of its atoms to a layer, and never to a smaller one or a multiple of that, even where the two lattices match, so it usually meets the face at many different sites. The work of adhesion is the work to part them, or twice the metal's surface energy if that is less. The contact angle follows from it by the Young–Dupré equation.", "method": "r²SCAN+rVV10 with PAW at 450 eV, in the DFT code. The learned potential PET-MAD searched for the face's reconstruction and the film's placing, and DFT relaxed the lowest that it found, with the ceramic's lower half held and the film's outer layers rigid. There is no dipole correction. Each material's crystal and surface energy, and an insulator's band edges, were calculated once beforehand, and aren't among this design's timed runs.", "check_against_measurements": {"summary": "The work of adhesion was compared with published wetting, mostly read at second hand (Harding 1970, Ogino 1973, Li 1992, Gladkikh 2015, and others). Nearly all is of liquid drops, whose works were divided by 0.78, the median ratio of the liquids' measured tensions to the calculated surface energies. On 46 pairs, changes were 0.73 J/m² off, against 0.84 for predicting none, but changes of substrate alone were no better than predicting none, and Fe, Co and Ni on silica came out about 1 J/m² too low. So the least change is supported only for a change of metal. A single contact angle, fitted to all pairs, does better, at 0.60. Pairs that reacted in the laboratory were left out, though some are allowed here, such as Ti on MgO. The angle was not scored, and the height and the barrier are unchecked. Three pairs that were found later, on Y₂O₃ and BaTiO₃, were missed by 0.4 to 0.6 J/m², and leave those figures nearly as they are. Only 16 of the listed crystals were compared, so the rest are unchecked, as are films of Sb, Bi and compounds.", "properties": {"work of adhesion": {"bar": "missed, with an error in a change of 0.73 J/m² where at most 0.45 was allowed, and 73% of signs right where 80% were needed", "least_change_taken_as_resolved": "0.8 J/m²"}}, "failed": {"a work of adhesion's change between two substrates": "an error in a change of 0.68 J/m², against a bar of 0.45 and 0.60 for predicting no change"}}, "warnings": ["A barrier below about 1 eV may be no barrier at all, since r²SCAN's Fermi level stops near its own conduction edge, which lies up to 0.8 eV below HSE06's.", "There is no Hubbard U, and no spin unless the metal is a magnet, so electrons that pass to the oxide's cations are poorly described."], "work_of_adhesion_J_per_m2": 0.54, "work_to_part_J_per_m2": 0.54, "work_to_part_before_sides_relax_J_per_m2": 0.86, "work_to_part_by_PET_MAD_J_per_m2": 0.37, "given_back_as_sides_relax_J_per_m2": {"film": 0.06, "ceramic": 0.25}, "contact_angle_degrees": 138, "metal_surface_energy_J_per_m2": 2.1, "ceramic_surface_energy_mean_of_both_faces_J_per_m2": 0.21, "first_layer_above_highest_ceramic_atom_angstrom": 2.12, "first_layer_to_nearest_ceramic_atom": {"Pt–O": {"least_angstrom": 2.13, "mean_angstrom": 2.72, "film_atoms": 9, "film_atoms_near_the_least": 4, "near_means_within_angstrom": 0.35}, "Pt–Mo": {"least_angstrom": 3.83, "mean_angstrom": 4.15, "film_atoms": 9, "film_atoms_near_the_least": 4, "near_means_within_angstrom": 0.35}}, "in_the_top_angstrom_of_a_cell_of_the_bare_face": "1 O", "area_angstrom2": 57.4, "film_principal_strains": [0.0196, -0.0621], "angle_as_laid_between_film_shortest_in_plane_bond_and_face_shortest_repeat_degrees": 28.0, "k_mesh": [4, 4, 1], "electron_barrier_with_HSE06_edges_eV": 0.41, "ceramic_HSE06_gap_on_its_mesh_eV": 3.27, "barrier_range_over_the_middle_atoms_eV": 0.49, "barrier_definition": "The bulk's HSE06 conduction edge, lined up on the electrostatic potential at the slab's middle atoms, less the slab's r²SCAN+rVV10 Fermi level. The range is the span of those atoms' line-ups. That span is between single sites of a thin, relaxed slab, and isn't the mean's error. In 173 test designs the innermost atoms alone moved the mean by at most about 0.25 eV.", "bulk_HSE06_and_r2SCAN_edges_seconds_on_16_CPUs": 131, "crystals": ["MoO₃ is indexed in Pnma, with a = 13.792 Å, b = 3.677 Å, c = 3.905 Å, as DFT relaxed it."], "structure_relaxed_by_PET_MAD": {"cell_angstrom": [[0.0, 7.81, 0.0], [-7.353, -3.905, 0.0], [0.0, 0.0, 33.476]], "elements": ["O", "O", "O", "O", "Mo", "Mo", "Mo", "Mo", "O", "O", "O", "O", "O", "O", "O", "O", "O", "O", "O", "O", "O", "O", "O", "O", "Mo", "Mo", "Mo", "Mo", "O", "O", "O", "O", "O", "O", "O", "O", "Mo", "Mo", "Mo", "Mo", "O", "O", "O", "O", "O", "O", "O", "O", "O", "O", "O", "O", "O", "O", "O", "O", "Mo", "Mo", "Mo", "Mo", "O", "O", "O", "O", "Pt", "Pt", "Pt", "Pt", "Pt", "Pt", "Pt", "Pt", "Pt", "Pt", "Pt", "Pt", "Pt", "Pt", "Pt", "Pt", "Pt", "Pt", "Pt", "Pt", "Pt", "Pt", "Pt", "Pt", "Pt", "Pt", "Pt", "Pt", "Pt", "Pt", "Pt", "Pt", "Pt", "Pt", "Pt", "Pt"], "positions_angstrom": [[-0.921, 2.086, 5.5], [-0.921, 5.991, 5.5], [-4.598, -1.819, 5.5], [-4.598, 2.086, 5.5], [-0.921, 2.25, 7.159], [-0.921, 6.155, 7.159], [-4.598, -1.655, 7.159], [-4.598, 2.25, 7.159], [-0.921, 0.08, 7.38], [-0.921, 3.985, 7.38], [-4.598, 3.985, 7.38], [-4.598, 0.08, 7.38], [-2.76, 1.951, 7.696], [-2.76, 5.856, 7.696], [-6.436, -1.954, 7.696], [-6.436, 1.951, 7.696], [-0.921, 1.953, 9.528], [-0.921, 5.858, 9.528], [-4.597, -1.952, 9.528], [-4.597, 1.953, 9.528], [-2.759, 3.826, 9.838], [-2.759, -0.08, 9.838], [-6.436, -0.08, 9.838], [-6.436, 3.826, 9.838], [-2.759, 1.65, 10.062], [-2.759, 5.555, 10.062], [-6.435, -2.256, 10.062], [-6.435, 1.65, 10.062], [-2.758, 1.818, 11.723], [-2.758, 5.723, 11.723], [-6.434, -2.087, 11.723], [-6.434, 1.818, 11.723], [-0.916, 3.756, 12.548], [-0.917, -0.148, 12.568], [-4.588, -0.118, 12.564], [-4.604, 3.788, 12.563], [-0.917, 3.599, 14.2], [-0.916, -0.299, 14.22], [-4.592, -0.298, 14.217], [-4.594, 3.607, 14.217], [-0.914, 1.86, 14.456], [-0.915, 5.768, 14.47], [-4.571, -2.039, 14.436], [-4.61, 1.867, 14.434], [-2.739, 0.01, 14.835], [-2.736, 3.86, 14.817], [-6.444, 3.914, 14.836], [-6.447, -0.045, 14.818], [-0.916, 3.851, 16.759], [-0.915, 0.013, 16.719], [-4.598, -0.02, 16.508], [-4.584, 3.883, 16.51], [-2.785, 1.999, 17.077], [-2.729, 5.911, 16.813], [-6.396, -1.906, 17.074], [-6.457, 2.005, 16.812], [-2.783, 0.256, 17.092], [-2.776, 4.2, 17.082], [-6.402, 4.162, 17.09], [-6.409, 0.294, 17.08], [-3.009, -0.11, 18.769], [-3.023, 4.157, 18.795], [-6.172, 3.796, 18.767], [-6.145, 0.252, 18.791], [-13.211, 2.046, 20.97], [-8.289, 4.661, 20.978], [-13.246, 7.254, 20.85], [-10.702, 3.35, 20.851], [-8.299, 9.854, 20.94], [-13.239, 4.65, 20.861], [-10.707, 8.554, 20.86], [-8.289, 7.24, 20.982], [-10.725, 5.95, 20.977], [-13.308, 3.356, 23.352], [-8.405, 5.953, 23.373], [-13.308, 0.736, 23.346], [-10.854, 4.64, 23.346], [-8.402, 3.345, 23.366], [-13.29, 5.951, 23.201], [-10.868, 2.046, 23.193], [-8.402, 8.562, 23.366], [-10.854, 7.262, 23.351], [-6.165, 8.56, 25.71], [-8.616, 7.258, 25.71], [-6.165, 5.957, 25.71], [-11.067, 5.957, 25.71], [-8.616, 4.655, 25.71], [-6.165, 3.353, 25.71], [-11.067, 3.353, 25.71], [-8.616, 2.052, 25.71], [-11.067, 0.75, 25.71], [-11.884, 2.052, 27.976], [-6.982, 4.655, 27.976], [-11.884, 7.258, 27.976], [-9.433, 3.353, 27.976], [-6.982, 9.862, 27.976], [-11.884, 4.655, 27.976], [-9.433, 8.56, 27.976], [-6.982, 7.258, 27.976], [-9.433, 5.957, 27.976]]}, "structure_relaxed_by_DFT": {"cell_angstrom": [[0.0, 7.81, 0.0], [-7.353, -3.905, 0.0], [0.0, 0.0, 33.476]], "elements": ["O", "O", "O", "O", "Mo", "Mo", "Mo", "Mo", "O", "O", "O", "O", "O", "O", "O", "O", "O", "O", "O", "O", "O", "O", "O", "O", "Mo", "Mo", "Mo", "Mo", "O", "O", "O", "O", "O", "O", "O", "O", "Mo", "Mo", "Mo", "Mo", "O", "O", "O", "O", "O", "O", "O", "O", "O", "O", "O", "O", "O", "O", "O", "O", "Mo", "Mo", "Mo", "Mo", "O", "O", "O", "O", "Pt", "Pt", "Pt", "Pt", "Pt", "Pt", "Pt", "Pt", "Pt", "Pt", "Pt", "Pt", "Pt", "Pt", "Pt", "Pt", "Pt", "Pt", "Pt", "Pt", "Pt", "Pt", "Pt", "Pt", "Pt", "Pt", "Pt", "Pt", "Pt", "Pt", "Pt", "Pt", "Pt", "Pt", "Pt", "Pt"], "positions_angstrom": [[-0.921, 2.086, 5.5], [-0.921, 5.991, 5.5], [-4.598, -1.819, 5.5], [-4.598, 2.086, 5.5], [-0.921, 2.25, 7.159], [-0.921, 6.155, 7.159], [-4.598, -1.655, 7.159], [-4.598, 2.25, 7.159], [-0.921, 0.08, 7.38], [-0.921, 3.985, 7.38], [-4.598, 3.985, 7.38], [-4.598, 0.08, 7.38], [-2.76, 1.951, 7.696], [-2.76, 5.856, 7.696], [-6.436, -1.954, 7.696], [-6.436, 1.951, 7.696], [-0.921, 1.953, 9.528], [-0.921, 5.858, 9.528], [-4.597, -1.952, 9.528], [-4.597, 1.953, 9.528], [-2.759, 3.826, 9.838], [-2.759, -0.08, 9.838], [-6.436, -0.08, 9.838], [-6.436, 3.826, 9.838], [-2.759, 1.65, 10.062], [-2.759, 5.555, 10.062], [-6.435, -2.256, 10.062], [-6.435, 1.65, 10.062], [-2.758, 1.818, 11.723], [-2.758, 5.723, 11.723], [-6.434, -2.087, 11.723], [-6.434, 1.818, 11.723], [-0.922, 3.767, 12.521], [-0.922, -0.14, 12.537], [-4.594, -0.104, 12.532], [-4.604, 3.801, 12.533], [-0.924, 3.632, 14.18], [-0.924, -0.267, 14.196], [-4.601, -0.254, 14.194], [-4.599, 3.651, 14.194], [-0.924, 1.876, 14.41], [-0.923, 5.784, 14.423], [-4.58, -2.014, 14.396], [-4.62, 1.891, 14.396], [-2.747, 0.002, 14.805], [-2.746, 3.855, 14.789], [-6.453, 3.908, 14.807], [-6.454, -0.05, 14.79], [-0.925, 3.881, 16.701], [-0.925, 0.056, 16.669], [-4.605, 0.025, 16.475], [-4.596, 3.93, 16.475], [-2.796, 2.002, 17.088], [-2.727, 5.907, 16.798], [-6.407, -1.904, 17.087], [-6.475, 2.002, 16.798], [-2.792, 0.234, 17.073], [-2.786, 4.175, 17.071], [-6.411, 4.138, 17.072], [-6.417, 0.269, 17.069], [-3.019, -0.128, 18.742], [-3.046, 4.191, 18.773], [-6.182, 3.776, 18.74], [-6.155, 0.285, 18.771], [-13.208, 2.048, 20.954], [-8.299, 4.664, 20.935], [-13.245, 7.26, 20.827], [-10.723, 3.36, 20.827], [-8.304, 9.86, 20.904], [-13.237, 4.653, 20.832], [-10.723, 8.56, 20.833], [-8.295, 7.247, 20.939], [-10.733, 5.958, 20.956], [-13.299, 3.358, 23.308], [-8.394, 5.951, 23.314], [-13.298, 0.73, 23.299], [-10.845, 4.636, 23.295], [-8.397, 3.344, 23.301], [-13.292, 5.948, 23.178], [-10.862, 2.043, 23.174], [-8.396, 8.56, 23.3], [-10.845, 7.262, 23.305], [-6.16, 8.558, 25.64], [-8.611, 7.256, 25.64], [-6.16, 5.954, 25.64], [-11.062, 5.954, 25.64], [-8.611, 4.652, 25.64], [-6.16, 3.351, 25.64], [-11.062, 3.351, 25.64], [-8.611, 2.049, 25.64], [-11.062, 0.747, 25.64], [-11.88, 2.049, 27.907], [-6.977, 4.652, 27.907], [-11.88, 7.256, 27.907], [-9.428, 3.351, 27.907], [-6.977, 9.859, 27.907], [-11.88, 4.652, 27.907], [-9.428, 8.558, 27.907], [-6.977, 7.256, 27.907], [-9.428, 5.954, 27.907]]}, "notes_on_the_results": {"warnings": ["The ceramic itself would cleave for less than the work of adhesion, at 0.42 J/m²."]}, "run_times": ["search of a film's placings with PET-MAD (100 atoms): 100 s on 16 vCPUs (AMD EPYC).", "r²SCAN+rVV10 relaxation of a slab, 5 runs (36 to 100 atoms): 28 to 330 s each on 16 vCPUs (AMD EPYC, Intel Xeon).", "r²SCAN+rVV10 levels of a slab (100 atoms): 132 s on 16 vCPUs (Intel Xeon)."]}